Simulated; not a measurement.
{"formula": "YBiO3", "space_group": "R3c", "property": "point defect", "of": {"defect": "Bi vacancy"}, "method": {"name": "HSE06 supercell at one k-point, with the atoms held where r²SCAN left them after a search in PBEsol, and corrected for its size", "program": "VASP 6.6.1, with our DFT code for the band gap and the permittivities, and pydefect 0.10.1 for the correction"}, "notes": ["Charges from +3 to −3 were calculated, in a supercell of 60 atoms whose images lie 10.5 Å apart. There, at one mean-value k-point, away from Γ, VASP relaxed 36 defect structures with PBEsol, and then, with r²SCAN, the best at each charge that the defect held. A relaxation stops, often at its first step in the second functional, once it is predicted to gain under 4 meV more in the first or 8 meV in the second, and that gain is counted. One that runs out of steps may have up to 50 meV left. The size correction (after Kumagai and Oba) uses a static permittivity of 21 to 26 by axis.", "Only the nearest neighbours are listed, so longer bonds may be left out.", "In such a compound of Bi, HSE06's gap may be too wide as well as too narrow, and the levels' depths err with it.", "The remaining notes are on the crystal's structure and ground state.", "With spin–orbit coupling a gap in r²SCAN is usually too narrow, so it needn't be nearer the real one than the gap without."], "caution": "Some of these results are doubtful; see the notes after them.", "values": {"host_band_gap_eV": 4.3, "stable_charges": null, "transition_levels": [{"charges": "+3/+2", "above_valence_band_eV": null, "below_conduction_band_eV": null}, {"charges": "+2/+1", "above_valence_band_eV": null, "below_conduction_band_eV": null}, {"charges": "+1/-1", "above_valence_band_eV": null, "below_conduction_band_eV": null}, {"charges": "-1/-3", "above_valence_band_eV": null, "below_conduction_band_eV": null}]}, "structure": {"cell": {"a": 6.055, "c": 15.025}, "sites": [["Y", "6a", 0, 0, 0], ["Bi", "6a", 0, 0, 0.2119], ["O", "18b", 0.0464, 0.2907, 0.1118]], "relaxed_in": "r²SCAN", "starting_structure": "a calculated one from the Materials Project"}, "ground_state": {"method": "r²SCAN", "program": "our DFT code", "energy_above_hull_meV_per_atom": 65, "magnetic_order": "none"}, "notes_on_the_results": {"notes": ["VASP then ran HSE06 on six of the defect's structures and on the perfect cell, with the atoms held. Those are the states that were stable in r²SCAN or might become so, and the hybrid hasn't tested any other charge. The valence-band top is the perfect cell's highest level, moved by r²SCAN's step from its k-point to the true top, and the gap of 4.3 eV is HSE06's by our DFT code. These values leave out spin–orbit coupling, which narrows the ground state's gap by 0.46 eV.", "The study in r²SCAN has these doubts. At a charge of +1, but for the move of the valence-band top to HSE06's, holes are bound hardly more deeply than in the perfect crystal, if at all, and may lie on the host. So that charge isn't counted. Whether a charge more positive than −2 is stable isn't known, since that turns on an energy that this method can't give. The hybrid ran only on its structures, so a level beside a charge of +1 isn't settled here either.", "As the Fermi level rises through the gap, the defect's charge seems to go from +3 to +2, then +1, then −1, then −3. (+3/+2) isn't settled, and came out 0.00 eV above the valence-band top and 4.30 eV below the conduction-band bottom. (+2/+1) isn't settled, and came out 0.58 eV above the valence-band top and 3.72 eV below the conduction-band bottom. (+1/−1) isn't settled, and came out 1.09 eV above the valence-band top and 3.22 eV below the conduction-band bottom. It takes more than one electron at once (negative U), and there the charge 0 lies 0.38 eV higher. (−1/−3) isn't settled: at a charge of −2, the search for a trapped hole found only one that has at most a quarter of its orbital on any one atom, and whose depth this method can't give. Such a carrier can still be a small polaron that one atom shares with its neighbours. By r²SCAN or r²SCAN+rVV10, with the self-interaction taken out, most that we examined had over two thirds of their orbital on seven atoms. Whatever that state's energy, the charges −1 and −3 cross 1.20 eV above the valence-band top and 3.11 eV below the conduction-band bottom. The charge of −1 may not be stable at all, since the state at a charge of −2 may lie lower.", "Counting from the valence-band top, the study from r²SCAN's energies, in the same gap, has (+2/+1) at 0.82 eV; (+1/−1) at 1.20 eV; (−1/−3) unsettled at 1.33 eV. Not all of that study's levels are settled.", "At a charge of −3, its 6 nearest O (at first 2.22 to 2.64 Å away) move by 0.1 to 0.5 Å outwards. At a charge of −1, its 6 nearest O (at first 2.22 to 2.64 Å away) move by 0.1 to 0.5 Å outwards. At a charge of +1, its 6 nearest O (at first 2.22 to 2.64 Å away) move by 0.1 to 0.4 Å outwards. At a charge of +2, with one unpaired electron and 77% of the atoms' spin on four O and one Bi, its 6 nearest O (at first 2.22 to 2.64 Å away) move by 0.1 to 0.5 Å outwards. At a charge of +3, one O atom nearby moves 1.2 Å, and then has 1 O at 1.44 Å, while 2 other O atoms move 0.6 to 0.7 Å.", "At a charge of −1 or above, the vacancy's holes can bond the anions around it in many ways. So further starting structures brought those anions together, or moved one towards the empty site. The most promising new structures, if any, were also relaxed in r²SCAN, and count where it finds them clearly lower. A still lower one isn't ruled out. That near the valence-band top, and at so high a charge, (+3/+2) may not lie in the gap at all, given the error of the correction for the cell's size.", "The remaining notes are on the crystal's structure and ground state.", "Another structure of this formula, one built by analogy in space group C2/c, lies 14 meV per atom below the crystal.", "Without spin–orbit coupling, a wide gap in r²SCAN of an oxide of Bi is typically within about 10% of the measured edge of absorption."], "on_the_method": {"known_error": "This sort of defect wasn't checked systematically, but donors' levels deeper than 0.1 eV were 0.3 eV from measured ones on average, and anion vacancies' 0.5 eV."}}, "run_times": {"this_property": ["Our DFT code, r²SCAN single point (10 atoms, 4×4×4 k-mesh): 9 s on 4 vCPUs (Intel Xeon Platinum 8488C).", "Our DFT code, HSE06 single point with band energies (10 atoms, 3×3×3 k-mesh, bands at 4 k-points): 24 s on 16 vCPUs (AMD EPYC).", "Our DFT code, r²SCAN single point with band energies (10 atoms, 5×5×5 k-mesh, bands at 4 k-points): 8 s on 4 vCPUs (AMD EPYC).", "Our DFT code, r²SCAN DFPT Γ-point phonons, permittivity and Born charges with their ground state (10 atoms, 4×4×4 k-mesh, further k-points of its own for the field's response): 20 s on 16 vCPUs (AMD EPYC).", "pydefect, finite-size charge corrections, 54 runs: 1 to 4 s each on 4 vCPUs, summing to 2.0 min.", "Its runs, timed or not, include those on the perfect crystal, and the semilocal search for the defect's structures."]}}